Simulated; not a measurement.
{"formula": "C10H28N32O8", "space_group": "P-1", "property": "relaxed structure and formation energy", "method": {"name": "r²SCAN+rVV10", "program": "dft", "known_error": "On molecular and organic crystals with hydrogen in our tests, none with a Hubbard U, it put 14 formation energies 0.1 eV per atom below their measured enthalpies, and made volumes 5% too small, on average. Its competing phases and elements may have used any of our builds. Put on one zero, their energies agreed within 0.13 meV per atom in nine of ten, but about one magnetic run in fifty ended in another state."}, "notes": ["The hull is built from a list of measured and predicted phases of these elements, in the same method. Most of those were relaxed by a learned potential and then loosely by DFT, which in a few left the potential's cell as it was.", "The formation energy leaves out zero-point energy, which matters with so much hydrogen, and in our tests those of compounds rich in N–H bonds lay 0.06 to 0.19 eV per atom below their measured enthalpies.", "The cohesive energy is relative to free atoms, and not to free molecules.", "An organic compound can lie far above the hull and still keep, since its bonds change only over high barriers.", "The groups are judged by their atoms' distances, and leave out bonds to metals.", "A label such as C1 counts that element's sites, in the structure's order.", "The formation energy is relative to graphite, H₂ molecules, O₂ molecules and N₂ molecules.", "Our list of phases has no other structure of this formula, so none was compared.", "In a crystal of molecules, the gap in r²SCAN+rVV10 was typically 35 to 45% narrower than by G₀W₀ in our tests."], "structure": {"cell": {"a": 9.159, "b": 9.275, "c": 9.803, "alpha": 110.45, "beta": 95.86, "gamma": 116.54}, "sites": [["C", "2i", 0.0165, 0.4746, 0.0583], ["C", "2i", 0.1392, 0.3995, 0.203], ["C", "2i", 0.2319, 0.9402, 0.1398], ["C", "2i", 0.2977, 0.7515, 0.5335], ["C", "2i", 0.444, 0.9773, 0.0445], ["H", "2i", 0.0387, 0.9898, 0.1169], ["H", "2i", 0.0625, 0.6576, 0.6931], ["H", "2i", 0.0589, 0.9197, 0.2549], ["H", "2i", 0.1692, 0.1946, 0.6251], ["H", "2i", 0.2215, 0.3247, 0.3484], ["H", "2i", 0.2384, 0.0004, 0.8438], ["H", "2i", 0.2421, 0.3856, 0.9205], ["H", "2i", 0.3227, 0.1929, 0.9948], ["H", "2i", 0.338, 0.2043, 0.6777], ["H", "2i", 0.3341, 0.8377, 0.3485], ["H", "2i", 0.3558, 0.3859, 0.2351], ["H", "2i", 0.3476, 0.605, 0.0336], ["H", "2i", 0.3891, 0.4682, 0.7794], ["H", "2i", 0.4114, 0.6245, 0.7387], ["O", "2i", 0.0591, 0.2148, 0.4573], ["O", "2i", 0.1102, 0.8413, 0.4039], ["O", "2i", 0.2481, 0.2185, 0.7158], ["O", "2i", 0.463, 0.5969, 0.8119], ["N", "2i", 0.0044, 0.6116, 0.7676], ["N", "2i", 0.0697, 0.7928, 0.5042], ["N", "2i", 0.082, 0.5657, 0.8575], ["N", "2i", 0.0844, 0.9277, 0.1589], ["N", "2i", 0.157, 0.4587, 0.0937], ["N", "2i", 0.1591, 0.7471, 0.576], ["N", "2i", 0.2367, 0.0581, 0.9528], ["N", "2i", 0.2428, 0.3602, 0.2625], ["N", "2i", 0.2905, 0.4811, 0.0315], ["N", "2i", 0.3032, 0.9969, 0.0395], ["N", "2i", 0.3239, 0.8895, 0.2026], ["N", "2i", 0.3682, 0.7975, 0.4303], ["N", "2i", 0.3905, 0.7027, 0.5998], ["N", "2i", 0.4568, 0.9118, 0.1411], ["N", "2i", 0.4828, 0.278, 0.4628], ["N", "2i", 0.4948, 0.2219, 0.5645]], "relaxed_in": "r²SCAN+rVV10", "before_relaxation": {"source": "a measured one from the Crystallography Open Database", "space_group": "P-1", "cell": {"a": 9.275, "b": 9.525, "c": 9.839, "alpha": 109.65, "beta": 96.08, "gamma": 116.49}, "sites": [["C", "2i", 0.0153, 0.4737, 0.0586], ["C", "2i", 0.1365, 0.4006, 0.2037], ["C", "2i", 0.2336, 0.938, 0.1372], ["C", "2i", 0.298, 0.7527, 0.5355], ["C", "2i", 0.4432, 0.976, 0.0441], ["H", "2i", 0.049, 0.982, 0.12], ["H", "2i", 0.058, 0.655, 0.703], ["H", "2i", 0.067, 0.916, 0.238], ["H", "2i", 0.184, 0.203, 0.643], ["H", "2i", 0.213, 0.328, 0.336], ["H", "2i", 0.234, 0.005, 0.859], ["H", "2i", 0.251, 0.407, 0.942], ["H", "2i", 0.317, 0.173, 0.988], ["H", "2i", 0.326, 0.206, 0.686], ["H", "2i", 0.33, 0.833, 0.356], ["H", "2i", 0.332, 0.382, 0.238], ["H", "2i", 0.336, 0.593, 0.038], ["H", "2i", 0.411, 0.492, 0.79], ["H", "2i", 0.418, 0.622, 0.749], ["O", "2i", 0.0572, 0.2173, 0.4572], ["O", "2i", 0.1052, 0.8312, 0.4008], ["O", "2i", 0.2522, 0.2241, 0.7226], ["O", "2i", 0.4667, 0.5984, 0.8139], ["N", "2i", 0.0064, 0.613, 0.769], ["N", "2i", 0.0693, 0.7885, 0.5038], ["N", "2i", 0.0839, 0.5677, 0.8603], ["N", "2i", 0.0874, 0.9268, 0.1561], ["N", "2i", 0.1543, 0.4592, 0.0953], ["N", "2i", 0.1596, 0.7476, 0.5781], ["N", "2i", 0.2383, 0.0581, 0.9534], ["N", "2i", 0.2391, 0.3636, 0.265], ["N", "2i", 0.2903, 0.4849, 0.0362], ["N", "2i", 0.3042, 0.9951, 0.0384], ["N", "2i", 0.3224, 0.8868, 0.2], ["N", "2i", 0.366, 0.7974, 0.4321], ["N", "2i", 0.3898, 0.7071, 0.6035], ["N", "2i", 0.4566, 0.9112, 0.1393], ["N", "2i", 0.4836, 0.2734, 0.4591], ["N", "2i", 0.4966, 0.2197, 0.5623]]}}, "values": {"formation_energy_eV_per_atom": -0.158, "energy_above_hull_meV_per_atom": 296, "cohesive_energy_eV_per_atom": 4.24, "band_gap_eV": 2.55, "gap_is_direct": false, "least_direct_gap_eV": 2.56, "density_g_per_cm3": 1.81, "volume_Å3_per_atom": 8.51, "magnetic_order": "none", "covalent_groups_of_non_metals_per_formula_unit": {"C4H10N10": 1, "C4H8N10": 1, "CHN6O2": 2, "H2O": 4}, "dimensions_of_bonding": 0, "is_polar": false, "nearest_neighbours_Å": {"H–O": 0.98, "H–N": 1.01, "O–N": 1.24, "N–N": 1.29, "C–N": 1.3}, "neighbours": {"C1 and C5": "2 N at 1.30 to 1.38 Å and 1 C at 1.43 Å", "C2, C3 and C4": "3 N at 1.31 to 1.36 Å", "H1 and H12": "1 N at 1.01 to 1.02 Å, facing 1 N at 2.31 to 2.34 Å (N–H···N 132 to 155°)", "H2 and H10": "1 N at 1.05 to 1.07 Å, facing 1 N at 1.67 to 1.73 Å (N–H···N 163 to 176°)", "H3": "1 N at 1.01 Å, facing 1 O at 1.95 Å (N–H···O 141°)", "H4 and H13": "1 O at 0.98 Å, facing 1 O at 1.89 to 1.95 Å (O–H···O 164 to 179°)", "H5, H7 and H8": "1 N at 1.01 to 1.02 Å, facing 1 O at 2.03 to 2.12 Å (N–H···O 139 to 156°)", "H6": "1 N at 1.02 Å, facing 1 N at 2.59 Å (N–H···N 158°)", "H9 and H14": "1 O at 0.98 to 0.99 Å, facing 1 N at 1.78 to 1.89 Å (O–H···N 158 to 160°)", "H11": "1 N at 1.04 Å, facing 1 O at 1.72 Å (N–H···O 173°)", "O1 and O2": "1 N at 1.24 to 1.26 Å", "O3 and O4": "2 H at 0.98 to 0.99 Å (103 to 106° apart)", "N1 and N12": "1 H at 1.05 to 1.07 Å, 1 C at 1.34 to 1.35 Å and 1 N at 1.34 to 1.37 Å (C–N–N 108 to 112°)", "N2": "2 O at 1.24 and 1.26 Å and 1 N at 1.32 Å", "N3, N6, N11, N13 and N14": "1 C at 1.30 to 1.36 Å and 1 N at 1.32 to 1.38 Å (C–N–N 105 to 117°)", "N4 and N8": "2 H at 1.01 to 1.04 Å (116 to 120° apart) and 1 C at 1.31 to 1.34 Å", "N5 and N10": "2 C at 1.36 to 1.38 Å and 1 N at 1.39 to 1.40 Å", "N7 and N9": "2 H at 1.02 Å (106 to 109° apart) and 1 N at 1.39 to 1.40 Å", "N15 and N16": "2 N at 1.29 to 1.34 Å (108 to 110° apart)"}, "lowest_mixture_of_other_formulas": [{"formula": "NH4CH2O2N", "space_group": "Ibam", "share_of_atoms": 0.564, "formation_energy_eV_per_atom": -0.731, "structure_is_from": "the Materials Project"}, {"formula": "N2", "space_group": "P4_2/mnm", "share_of_atoms": 0.256, "formation_energy_eV_per_atom": -0.047, "structure_is_from": "the Materials Project"}, {"formula": "C3H6N6", "space_group": "P2_1/c", "share_of_atoms": 0.128, "formation_energy_eV_per_atom": -0.23}, {"formula": "C", "share_of_atoms": 0.051}], "energy_above_that_mixture_meV_per_atom": 296}, "measured": ["Measured at 173 K: a = 9.275 Å, b = 9.525 Å, c = 9.839 Å, α = 109.65°, β = 96.08° and γ = 116.49° (Journal of Materials Chemistry A, 2015; COD 7235815). The relaxed volume is 4.9% smaller. In the measured cell, the relaxed fractional coordinates put every atom but H within 0.08 Å of its measured place, and every H within 0.22 Å. A measured place of H is often rough, above all where it was found with X-rays, which hardly see H and put it too near the atom that it is bonded to."], "notes_on_the_results": {"notes": ["DFT reaches this structure both by itself and after a learned potential has taken the relaxation's first steps. No distortion of lower symmetry was looked for, except any that an order of spins or orbitals brings, so the crystal may be unstable against one.", "The strongest bonds, judged by their lengths, form separate C₄H₁₀N₁₀, C₄H₈N₁₀, CHO₂N₆ and H₂O groups, and the shortest contact between those is H–N at 1.67 Å. Between atoms other than H it is N–N at 2.71 Å.", "No moments survive from a start with parallel spins.", "The band gap is indirect, from Γ to the zone-boundary point k = (0, 0, 0.5). The least direct gap lies at the zone-boundary point k = (0, 0, 0.5). Here k is in the reciprocal axes of the conventional cell."]}, "run_times": {"relaxation_and_ground_state": ["The learned potential PET-MAD, first guess at the structure, which DFT may not use (78 atoms): 48 s on 4 vCPUs (AMD EPYC).", "r²SCAN+rVV10 single point, 2 runs (78 atoms, 18 k-points, spin-polarised): 12 to 21 s each on 16 vCPUs.", "r²SCAN+rVV10 relaxation, 4 runs (78 atoms): from 29 s (12 k-points, 8 steps) to 63 s (18 k-points, 14 steps) on 16 vCPUs (Intel Xeon), summing to 2.6 min.", "r²SCAN+rVV10 single point with band energies, 2 runs (78 atoms, 3×3×3 k-mesh): 26 s (bands at 14 k-points) and 44 s (bands at 96 k-points) on 16 vCPUs (Intel Xeon).", "Together these used 73 vCPU-minutes."]}}